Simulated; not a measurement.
{"layers_of": "NH3", "formula": "H3N", "series": "Only the coverage changes.", "face": "PtSi(011)", "about": "Part of a network of reactions for the thermal atomic layer deposition of PtSi on itself. The slab was cut from the crystal at rev-vdW-DF2's lattice (a = 5.657, b = 3.626, c = 5.967 Å), and is 8.2 Å thick, with its lowest 50% of atoms held and Si outermost. In rev-vdW-DF2 it had the lowest surface energy of 37 endings of 9 low-index faces that aren't polar, each in its smallest cell, at chemical potentials midway between those of the film's equilibria with its two neighbouring solids. In rev-vdW-DF2's tests of this slab with Cl, CO and an adatom, a finer k-mesh than the energies' moved an energy of adsorption by up to 0.02 eV (1.4%), and more held layers by 0.11 eV (9.7%), where the percentages are of those energies' mean size.", "method": "Plane-wave PAW DFT in our DFT code. rev-vdW-DF2 made the structures and vibrations, from starts that learned potentials proposed, and r²SCAN+rVV10, optB88-vdW and RPBE are single points on those structures. optB88-vdW is close kin to rev-vdW-DF2, so their agreement shows little. RPBE has no dispersion, so it binds large fragments too weakly, to the slab and to each other. A star marks what is adsorbed. Energies are electronic, with no zero-point energy unless they say so. PET-MAD ran with D3 dispersion. The slab is Pt48Si48, with its lowest 48 atoms held, in a cell of 1.58 nm² by 25 Å, with a dipole correction. Its k-mesh is 2×2 shifted for structures and 2×2 shifted for energies, which are extrapolated from a Gaussian smearing of 0.2 eV. Each energy had a search for lower electronic states. rev-vdW-DF2's also tested for a magnet, and the other methods have spin only where it found one. Each layer is the lowest that was found with every copy whole and touching the slab, and with no atom of the slab over about 1.8 Å from its site. It has to repeat with the cell, so an order that doesn't fit is missed. Copies may not come within bonding distance, of about 1.25 single bonds, except by metal, Si or B atoms, or as bare P. Nothing here tests a layer against breaking up, or against a compound of the film.", "known_errors": ["Against 9 binding energies of H, O and small molecules on Ru, Rh and Ir, derived from measurements, the mean absolute error was 0.33 eV (29% of the mean size) in rev-vdW-DF2, 0.49 (43%) in r²SCAN+rVV10, 0.33 (29%) in optB88-vdW and 0.29 (25%) in RPBE. In rev-vdW-DF2, all of them were too strong. RPBE's error is mostly that of NH₃ and two alkanes, which it binds too weakly or not at all. In rev-vdW-DF2, 7 differences between them of over 0.2 eV (0.61 on average) were 25% off, and 100% had the right sign. So rev-vdW-DF2 missed our pass mark (0.2 eV and 25%, with differences under 50% off and 85% right in sign). Trends between faces are barely tested. No measured case had a halogen, a precursor or a large ligand, or was on Mo or a compound.", "Against the 7 densest layers seen in vacuum on Ru and Rh, the mean absolute error was 0.10 of a layer (17% of the mean size) in rev-vdW-DF2, 0.14 (23%) in r²SCAN+rVV10, 0.10 (17%) in optB88-vdW and 0.08 (14%) in RPBE. Ours end where one more molecule binds by under 30 kT, partly at assumed temperatures, and Cl's and Br's were 56% and 31% too dense in rev-vdW-DF2, though slow sticking may limit the measured ones. Against 2 measured falls of binding with coverage on Ru, the mean absolute error was 0.18 eV (41% of the mean size) in rev-vdW-DF2, 0.15 (34%) in r²SCAN+rVV10, 0.18 (40%) in optB88-vdW and 0.07 (16%) in RPBE. So rev-vdW-DF2 met our pass mark (20% in the layers, and 0.2 eV and 50% in the falls). No measured case was of a large ligand, or on Mo or a compound.", "For 42 random fragments and faces, a search twice as long from another seed differed by 0.010 eV a copy on average over 216 counts (4% of their mean change with coverage), and 0.24 at worst, where no atom of the slab had moved by over 0.8 Å. Where one had, it was 0.037 eV a copy on average over 69 counts (11% of their mean change with coverage), and 0.23 at worst.", "In 54 random cases with no spin in the narrower cells, VASP's r²SCAN+rVV10 gave the changes in a copy's mean energy with coverage within 0.011 eV of this program's on average (2.4% of their mean size), and 0.05 eV at worst."], "search": "At each count the learned potential PET-MAD began 64 to 96 relaxations, of ordered and random arrangements and of changes to the lowest. Another learned potential also ranked the lowest, with short anneals. DFT relaxed up to 4 of each count, and a lower one may exist.", "reaction": "NH3(g) → NH3*", "how_to_read": "A further copy's energy is the mean for those added since the row before. Structures have z from the clean slab's highest atom, and leave out H. Distances between copies leave out H. Only the last listed copy vibrates, with everything else still, and it needn't be a typical one.", "clean_face_in_rev-vdW-DF2": {"sides_Å": [[13.3, 0.0], [-5.96, 11.88]], "repeats_of_its_smallest_cell": 4, "work_function_eV": 5.07, "highest_atoms_Å": "Si 3.23 7.17 -1.88; Si -1.58 10.14 -1.88; Si 8.04 4.20 -1.88; Si -0.44 1.22 -1.88; Si 4.39 10.55 -1.88; Si 5.53 1.64 -1.88; Si 9.20 7.59 -1.88; Si 0.72 4.61 -1.88; Pt 5.21 8.37 -1.12; Pt 0.40 11.34 -1.12; Pt 10.02 5.40 -1.12; Pt 1.54 2.43 -1.12; Pt 10.53 0.98 -1.12; Pt 5.72 3.95 -1.12; Pt -3.91 9.89 -1.12; Pt 0.90 6.92 -1.12; Pt 7.83 1.90 -0.97; Pt 3.02 4.87 -0.96; Pt 6.69 10.82 -0.96; Pt -1.80 7.84 -0.97; Pt 2.43 9.34 -0.97; Pt 3.58 0.42 -0.97; Pt 7.24 6.37 -0.97; Pt -1.24 3.40 -0.97; Si 0.15 9.08 0.00; Si 1.30 0.17 0.00; Si 4.96 6.11 0.00; Si 9.77 3.14 0.00; Si 2.66 11.63 0.00; Si 3.81 2.72 0.00; Si 7.48 8.66 0.00; Si -1.00 5.69 -0.01"}, "layers": [{"copies": 1, "per_nm²": 0.6, "each_further_copy_eV": {"rev-vdW-DF2": -1.19, "r²SCAN+rVV10": -1.42, "optB88-vdW": -1.15, "RPBE": -0.78, "range": "0.64 eV, 56% of their mean size (0.27 eV without RPBE)", "signs": "agree"}, "in_rev-vdW-DF2": {"copies_by_their_bonds": {"N to 1 Si": 1}, "bonds_to_the_slab_Å": {"N–Si": "1.95"}, "mean_bader_charge_e": 0.03, "work_function_eV": 4.27, "largest_move_of_a_slab_atom_Å": 0.23, "the_last_copy's_wavenumbers_cm-1": "83 112 134 381 731 736 1267 1564 1569 3264 3367 3384", "structure_Å": "N 4.25 2.50 1.65"}}, {"copies": 4, "per_nm²": 2.5, "each_further_copy_eV": {"rev-vdW-DF2": -0.93, "r²SCAN+rVV10": -1.14, "optB88-vdW": -0.88, "RPBE": -0.48, "range": "0.66 eV, 77% of their mean size (0.26 eV without RPBE)", "signs": "agree"}, "mean_of_all_copies_eV": {"rev-vdW-DF2": -0.99, "r²SCAN+rVV10": -1.21, "optB88-vdW": -0.95, "RPBE": -0.55}, "in_rev-vdW-DF2": {"copies_by_their_bonds": {"N to 1 Si": 4}, "bonds_to_the_slab_Å": {"N–Si": "1.95"}, "to_the_nearest_other_copy_Å": "5.65 to 5.66", "mean_bader_charge_e": -0.02, "work_function_eV": 2.59, "largest_move_of_a_slab_atom_Å": 0.26, "the_last_copy's_wavenumbers_cm-1": "93 110 188 376 738 746 1235 1547 1555 3221 3322 3377", "structure_Å": "N 3.34 11.34 1.56; N 4.49 2.42 1.57; N -0.33 5.39 1.57; N 8.16 8.36 1.56"}}, {"copies": 6, "per_nm²": 3.8, "each_further_copy_eV": {"rev-vdW-DF2": -0.31, "r²SCAN+rVV10": -0.41, "optB88-vdW": -0.25, "RPBE": 0.18, "range": "0.59 eV, 205% of their mean size (0.16 eV without RPBE)", "signs": "differ, but only by RPBE's"}, "mean_of_all_copies_eV": {"rev-vdW-DF2": -0.77, "r²SCAN+rVV10": -0.94, "optB88-vdW": -0.71, "RPBE": -0.31}, "in_rev-vdW-DF2": {"copies_by_their_bonds": {"N to 1 Si": 6}, "bonds_to_the_slab_Å": {"N–Si": "1.95 to 1.99"}, "to_the_nearest_other_copy_Å": "4.46 to 4.83", "mean_bader_charge_e": -0.08, "work_function_eV": 2.03, "largest_move_of_a_slab_atom_Å": 0.23, "the_last_copy's_wavenumbers_cm-1": "84 107 222 370 734 737 1200 1541 1549 3206 3308 3354", "structure_Å": "N 9.05 3.71 1.55; N -0.58 9.66 1.55; N -0.05 5.22 1.51; N 3.62 11.16 1.51; N 4.37 2.52 1.64; N 8.04 8.46 1.64"}}, {"copies": 8, "per_nm²": 5.1, "each_further_copy_eV": {"rev-vdW-DF2": -0.14, "r²SCAN+rVV10": -0.17, "optB88-vdW": -0.07, "RPBE": 0.38, "range": "0.55 eV, 289% of their mean size (0.10 eV without RPBE)", "signs": "differ, but only by RPBE's"}, "mean_of_all_copies_eV": {"rev-vdW-DF2": -0.61, "r²SCAN+rVV10": -0.75, "optB88-vdW": -0.55, "RPBE": -0.14}, "in_rev-vdW-DF2": {"copies_by_their_bonds": {"N to 1 Si": 8}, "bonds_to_the_slab_Å": {"N–Si": "1.99"}, "to_the_nearest_other_copy_Å": "4.39 to 4.40", "mean_bader_charge_e": -0.16, "work_function_eV": 2.07, "largest_move_of_a_slab_atom_Å": 0.16, "the_last_copy's_wavenumbers_cm-1": "113 122 181 325 692 720 1210 1511 1536 3110 3248 3327", "structure_Å": "N 3.52 11.25 1.60; N 4.67 2.33 1.60; N 0.56 0.76 1.60; N 8.34 8.28 1.60; N -0.14 5.30 1.60; N 4.23 6.71 1.60; N -0.58 9.68 1.60; N 9.05 3.74 1.60"}}], "denser_layers": "With 9 copies PET-MAD's relaxations left no such layer: a copy rose out of contact with the slab (32 starts). DFT didn't try that count. So the last row is where the search ended, and a real layer may saturate before or after it.", "whether_the_methods_agree_on_further_copies": {"margin_eV": 0.05, "on_each_member's_sign": {"agree": 2, "disagree": 2}, "on_each_pair's_order": {"agree": 6, "disagree": 0}}, "at_equilibrium": {"about": "Which of these counts, or none, has the lowest free energy under 10 Pa of NH3 as an ideal gas. Every copy is given the last one's harmonic vibrations, or the nearest row's where that copy isn't bound as most are, with modes under 50 cm⁻¹ raised to that. The entropy of their arrangement is left out, so it's rough, and it says nothing of how fast the layer forms, or of whether it reacts instead.", "°C": [200, 300, 400], "copies": {"rev-vdW-DF2": [1, 0, 0], "r²SCAN+rVV10": [1, 1, 0], "optB88-vdW": [0, 0, 0], "RPBE": [0, 0, 0]}, "the_next_lowest_in_rev-vdW-DF2": ["0, at +0.01 eV a cell", "1, at +0.21 eV a cell", "1, at +0.44 eV a cell"]}, "run_times": ["a search for a fragment's layers with the learned potential PET-MAD (144 atoms): 2,365 s on 16 vCPUs (AMD EPYC).", "anneals by molecular dynamics, and relaxations with a learned potential, and not DFT, 4 runs (100 to 128 atoms): 97 to 109 s each on one shared H100.", "relaxations with a learned potential, and not DFT, 4 runs (100 to 128 atoms): 1 to 2 s each on one shared H100.", "rev-vdW-DF2 relaxation of a slab in our DFT code, 14 runs (96 to 128 atoms): 43 to 491 s each on 16 vCPUs (AMD EPYC, Intel Xeon).", "rev-vdW-DF2 single point on a slab in our DFT code, with a search for lower electronic states, 6 runs (96 to 128 atoms): 25 to 735 s each on 16 vCPUs (AMD EPYC, Intel Xeon).", "r²SCAN+rVV10 single point on a slab in our DFT code, with a search for lower electronic states, 5 runs (96 to 128 atoms): 137 to 349 s each on 16 vCPUs (AMD EPYC).", "optB88-vdW single point on a slab in our DFT code, with a search for lower electronic states, 5 runs (96 to 128 atoms): 42 to 108 s each on 16 vCPUs (AMD EPYC).", "RPBE single point on a slab in our DFT code, with a search for lower electronic states, 5 runs (96 to 128 atoms): 25 to 57 s each on 16 vCPUs (AMD EPYC).", "rev-vdW-DF2 force constants of an adsorbate by finite differences in our DFT code, 4 runs (100 to 128 atoms): 696 to 872 s each on 16 vCPUs (AMD EPYC)."]}